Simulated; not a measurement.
{"formula": "SrGa2O4", "space_group": "I-42d", "property": "elastic stiffness", "method": {"name": "r²SCAN, from the stresses under strains of about 1% with the atoms relaxed, at 0 K", "program": "dft", "known_error": "In our tests of r²SCAN on semiconductors and insulators without moments, the bulk modulus was typically 6% from the measured one (167 crystals), and the shear modulus 4%, mostly too high (57)."}, "notes": ["The constants are the independent ones, in Voigt's notation, with x along a and y in the plane of a and b.", "The first three moduli are a polycrystal's, as Hill's means of Reuss's and Voigt's bounds, and they give the sound speeds and the Debye temperature. The hydrostatic bulk modulus is a single crystal's, in the limit of zero pressure. The minimum conductivity is Cahill's estimate of what vibrations alone would carry in the same solid fully disordered, at high temperature, and isn't the crystal's.", "An elastically stable crystal can still have unstable vibrations.", "The remaining notes are on the crystal's structure and ground state.", "The gap in r²SCAN is typically 20 to 30% too narrow, by our tests."], "caution": "The crystal's structure or ground state is in some doubt; see the notes after the results.", "values": {"bulk_modulus_GPa": 104, "shear_modulus_GPa": 40.5, "young_modulus_GPa": 107, "poisson_ratio": 0.33, "elastically_stable": true, "elastic_constants_GPa": {"C11": 177, "C12": 82.5, "C13": 74.6, "C33": 130, "C44": 37.2, "C66": 45.9}, "density_g_per_cm3": 5.16, "hydrostatic_bulk_modulus_GPa": 102, "bulk_modulus_bounds_GPa": [102, 105], "shear_modulus_bounds_GPa": [40.1, 40.8], "universal_anisotropy_index": 0.12, "bulk_over_shear_modulus": 2.56, "young_moduli_along_x_y_z_GPa": [122, 122, 87.1], "linear_compressibilities_along_x_y_z_per_TPa": [2.46, 2.46, 4.87], "longitudinal_sound_speed_km_per_s": 5.53, "transverse_sound_speed_km_per_s": 2.8, "mean_sound_speed_km_per_s": 3.14, "debye_temperature_K": 394, "minimum_lattice_thermal_conductivity_W_per_m_K": 1.1}, "structure": {"cell": {"a": 7.731, "c": 6.269}, "sites": [["Sr", "4a", 0, 0, 0], ["Ga", "8d", 0.4302, 0.25, 0.125], ["O", "16e", 0.0533, 0.7077, 0.8785]], "relaxed_in": "r²SCAN", "starting_structure": "a calculated one from the Alexandria database"}, "ground_state": {"method": "r²SCAN", "program": "dft", "energy_above_hull_meV_per_atom": 97, "magnetic_order": "none"}, "notes_on_the_results": {"notes": ["The remaining notes are on the crystal's structure and ground state.", "The crystal lies 97 meV per atom above another structure of this formula, one from the Materials Project in space group P2_1/c."]}, "run_times": {"this_property": ["r²SCAN relaxation in a fixed cell for the elastic constants, 4 runs (14 atoms, 96 k-points): from 13 s (4 steps) to 14 s (5 steps) on 16 vCPUs (AMD EPYC), summing to 54 s.", "r²SCAN relaxation in a fixed cell for the elastic constants (14 atoms, 96 k-points, 1 step): 17 s on 4 vCPUs (Intel Xeon).", "Together these used 16 vCPU-minutes."]}}